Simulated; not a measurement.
{"formula": "SrPt5Al2", "space_group": "Immm", "property": "optical response and colour of a metal", "method": {"name": "r²SCAN", "program": "dft", "known_error": "In our tests on 21 metals, its reflectance near 633 nm missed the measured one by 4 percentage points in the median, but by 19 to 28 in copper, TiN and AuAl₂, and in an earlier test by 38 in VN."}, "notes": ["The spectrum is that of independent particles, without local fields or spin–orbit coupling. The free electrons' damping isn't calculated, but taken as 0.1 eV. The transitions between bands are smeared by 0.1 eV, and their lifetimes, which would smooth peaks and dips, are left out.", "A reflectance is a flat surface's at normal incidence, and the colour is that of its mirror reflection in daylight. They and ε are means over polarisations. The film is free-standing and has that mean ε, and the sunlight is AM1.5G. The sphere is far smaller than the wavelength, and a value for a range is a mean over photon energy.", "The lowest plasmon is taken as the first energy at which ε₁ rises through zero with an ε₂ under 2, or under 5 if that zero is sharp."], "values": {"unscreened_plasma_energy_of_free_electrons_eV": 4.7, "least_unscreened_plasma_energy_over_polarisations_eV": 3.68, "polarisation_of_plasmon_and_onset": "along b", "lowest_plasmon_eV": null, "interband_onset_eV": null, "reflectance_percent": {"450 nm": 60, "550 nm": 56, "633 nm": 56, "650 nm": 56}, "permittivity_at_633_nm": {"ε1": 1.6, "ε2": 24}, "interband_ε2": {"0.5 eV": 34, "0.75 eV": 28, "1 eV": 30, "1.25 eV": 26, "1.5 eV": 22, "2 eV": 24, "3 eV": 14, "5 eV": 4.6}, "colour_CIELAB": {"L*": 80, "a*": 0, "b*": -3, "C*": 3}, "sunlight_absorbed_by_an_opaque_piece_percent": 41, "daylight_through_a_10_nm_film_percent": 19, "width_of_hyperbolic_range_eV": 0.0, "absorption_of_a_small_sphere_in_water_um2_per_um3": {"400 to 700 nm": 13, "700 to 1350 nm": 5.5}, "mean_interband_ε2_from_800_to_2500_nm": 28}, "structure": {"cell": {"a": 3.928, "b": 7.084, "c": 10.143}, "sites": [["Sr", "2a", 0, 0, 0], ["Pt", "2d", 0.5, 0, 0.5], ["Pt", "8l", 0, 0.1968, 0.3516], ["Al", "4j", 0.5, 0, 0.262]], "relaxed_in": "r²SCAN", "starting_structure": "a calculated one from the Alexandria database"}, "ground_state": {"method": "r²SCAN", "program": "dft", "energy_above_hull_meV_per_atom": 59, "magnetic_order": "none"}, "notes_on_the_results": {"notes": ["The free electrons' plasma energy is 4.70 eV (4.9 along a, 5.3 along b and 3.7 along c). The plasmon is given for light polarised along b, where the crystal conducts best. That polarisation's ε₁ first rises through zero at 1.36 eV, but with an ε₂ of 16 that is too damped to count as a plasmon. That polarisation has no plasmon up to 24 eV.", "For light polarised along b, the ε₂ of the transitions between bands is already over 1 at 0.3 eV, the lowest energy that is looked at, so no onset is given.", "At 633 nm, by axis, ε is −3.4 + 25i along a, 7.5 + 27i along b and 0.56 + 21i along c. Depending on the polarisation, it reflects 60% along a, 55% along b and 54% along c, a contrast of 5 points by the unrounded values.", "The absorption of a small sphere of it in water has no strong, clear peak between 0.5 and 5 eV, but rises to 87 μm² per μm³ by 5 eV. The sphere's plasmon needs ε₁ near −3.5 and a small ε₂.", "From 0.56 eV to 1.45 eV, ε₁ is negative for one polarisation and positive for another, and that is the widest of several such stretches. But to count as hyperbolic it has to be larger in size than ε₂ in both, and no such range is 0.05 eV wide. Within that stretch it comes nearest at 0.75 eV, where ε is −12 + 26i along a, −41 + 30i along b and 14 + 43i along c."]}, "run_times": {"this_property": ["r²SCAN single point with independent-particle optics (8 atoms, 540 k-points, 270-point k-mesh for the optics, 126 bands, k·p interpolation between the k-points): 90 s on 4 vCPUs (AMD EPYC)."]}}